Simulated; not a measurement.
{"formula": "Li2UGeSe4", "space_group": "P2/m", "property": "band gap", "method": {"name": "HSE06, without phonons or spin–orbit coupling", "program": "dft", "known_error": "We have no test on such magnets, and in our tests on four magnetic dioxides of actinides HSE06 missed the measured gap by 0.3 eV on average."}, "notes": ["Whether the gap is direct is judged in the zone of the magnetic cell, which is twice as large as the crystal's primitive cell and folds its bands.", "Spin–orbit coupling, which is left out, splits a partly filled f shell, and may change this gap markedly.", "The remaining notes are on the crystal's structure and ground state.", "A partly filled 5f shell has several states in r²SCAN, and a calculation can end in one that is up to 0.1 eV per atom above the lowest, with another gap and another ranking of the magnetic orders.", "The ground state's moments on uranium are the spins alone, without the orbital moments that spin–orbit coupling brings. The real moments on uranium, and their order, may be quite different, or they may vanish.", "r²SCAN puts the filled 5f levels of uranium too high and the empty ones too low, so the real gap may be much wider than r²SCAN's.", "r²SCAN can choose the wrong magnetic order, or give one to a crystal that really has none."], "structure": {"cell": {"a": 6.768, "b": 4.087, "c": 7.05, "beta": 109.75}, "sites": [["Li", "1a", 0, 0, 0], ["Li", "1f", 0, 0.5, 0.5], ["U", "1e", 0.5, 0.5, 0], ["Ge", "1g", 0.5, 0, 0.5], ["Se", "2m", 0.2483, 0, 0.7469], ["Se", "2n", 0.2555, 0.5, 0.2478]], "relaxed_in": "r²SCAN", "starting_structure": "a calculated one from the Alexandria database"}, "values": {"band_gap_eV": 1.58, "gap_type": "indirect, but nearly direct", "least_direct_gap_eV": 1.6, "band_gap_with_spin_orbit_eV": null}, "ground_state": {"method": "r²SCAN", "program": "dft", "energy_above_hull_meV_per_atom": 41, "band_gap_eV": 0.54, "band_gap_with_spin_orbit_eV": 0.48, "magnetic_order": "antiferromagnetic"}, "notes_on_the_results": {"notes": ["HSE06 with spin–orbit coupling isn't set up here for magnets. The change that the coupling makes in r²SCAN would leave a gap of 1.53 eV, but what it does to this partly filled shell there needn't hold in HSE06."]}, "run_times": {"this_property": ["HSE06 single point with band energies, 2 runs (16 atoms, 18 k-points, bands at 7 k-points, spin-polarised): 13 to 36 min each on 16 vCPUs (Intel Xeon).", "PBEsol+U single point, 3 runs (16 atoms, 8 k-points, spin-polarised): 17 s to 3.9 min each on 4 vCPUs (Intel Xeon), summing to 5.5 min.", "PBEsol+U search for the lowest filling of the orbitals (16 atoms, 8 k-points, spin-polarised, light settings): 14 min on 4 vCPUs (Intel Xeon).", "Together these used 14 vCPU-hours."]}}